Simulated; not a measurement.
{"formula": "NaBaBO3", "space_group": "C2/m", "property": "infrared spectrum", "method": {"name": "r²SCAN, from the harmonic vibrations at Γ and the Born charges", "program": "dft", "known_error": "In our tests of r²SCAN on 200 measured infrared and Raman lines of 41 crystals, half of the frequencies were within 1.6% and nine in ten within 7%, soft ones worst, but no intensity was compared with a measurement."}, "notes": ["By symmetry, the optical modes are 9Ag + 6Bg, seen in Raman spectra alone; and 7Au + 11Bu, seen in infrared spectra alone.", "Only a few kinds of bond are examined in naming a mode's motion, so it may also stretch others.", "The lines are at their harmonic, transverse frequencies. Stability away from Γ wasn't calculated. Intensities are areas, averaged over directions and for a mole of the formula as it's written. A relative one has the largest as 100, and is null where symmetry forbids the line. Brackets give the direction of the field that is absorbed. Only the main shares of the kinetic energy are given.", "The remaining notes are on the crystal's structure and ground state.", "The gap in r²SCAN is typically 20 to 30% too narrow, by our tests."], "caution": "Some of these results are doubtful; see the notes after them.", "structure": {"cell": {"a": 9.569, "b": 5.561, "c": 6.155, "beta": 99.03}, "sites": [["Na", "2a", 0, 0, 0], ["Na", "2c", 0, 0, 0.5], ["Ba", "4i", 0.3336, 0, 0.2571], ["B", "4i", 0.332, 0, 0.7485], ["O", "4i", 0.2016, 0, 0.8198], ["O", "8j", 0.1024, 0.2857, 0.2896]], "relaxed_in": "r²SCAN", "starting_structure": "a measured one from the Crystallography Open Database"}, "values": {"infrared_active_lines": 18, "strongest_line_cm-1": 1229, "its_intensity_km_per_mol": 960, "total_intensity_km_per_mol": 3134, "highest_polar_longitudinal_frequency_cm-1": 1312, "lines": [{"frequency_cm-1": 83, "symmetry": "Ag", "relative_intensity": null, "raman_active": true, "kinetic_energy": "Ba 87%"}, {"frequency_cm-1": 85, "symmetry": "Bg", "relative_intensity": null, "raman_active": true, "kinetic_energy": "Ba 83%"}, {"frequency_cm-1": 108, "symmetry": "Ag", "relative_intensity": null, "raman_active": true, "kinetic_energy": "Ba 93%"}, {"frequency_cm-1": 120, "symmetry": "Bu (⊥ b)", "relative_intensity": 4, "raman_active": false, "kinetic_energy": "Na 43%, Ba 31%, O 23%"}, {"frequency_cm-1": 133, "symmetry": "Bg", "relative_intensity": null, "raman_active": true, "kinetic_energy": "O 100%", "motion": "turns BO₃ groups"}, {"frequency_cm-1": 148, "symmetry": "Au (∥ b)", "relative_intensity": 0, "raman_active": false, "kinetic_energy": "O 89%", "motion": "turns BO₃ groups"}, {"frequency_cm-1": 157, "symmetry": "Au (∥ b)", "relative_intensity": 10, "raman_active": false, "kinetic_energy": "O 35%, Ba 31%, Na 27%"}, {"frequency_cm-1": 163, "symmetry": "Bu (⊥ b)", "relative_intensity": 16, "raman_active": false, "kinetic_energy": "O 37%, Na 29%, Ba 26%"}, {"frequency_cm-1": 170, "symmetry": "Bu (⊥ b)", "relative_intensity": 17, "raman_active": false, "kinetic_energy": "Na 67%, O 26%"}, {"frequency_cm-1": 181, "symmetry": "Bg", "relative_intensity": null, "raman_active": true, "kinetic_energy": "O 69%, Ba 17%", "motion": "shifts BO₃ groups"}, {"frequency_cm-1": 185, "symmetry": "Au (∥ b)", "relative_intensity": 11, "raman_active": false, "kinetic_energy": "Na 68%, O 26%"}, {"frequency_cm-1": 189, "symmetry": "Ag", "relative_intensity": null, "raman_active": true, "kinetic_energy": "O 69%, Ba 18%", "motion": "shifts BO₃ groups"}, {"frequency_cm-1": 196, "symmetry": "Bu (⊥ b)", "relative_intensity": 9, "raman_active": false, "kinetic_energy": "Na 57%, O 28%"}, {"frequency_cm-1": 205, "symmetry": "Bg", "relative_intensity": null, "raman_active": true, "kinetic_energy": "O 100%", "motion": "turns BO₃ groups"}, {"frequency_cm-1": 207, "symmetry": "Ag", "relative_intensity": null, "raman_active": true, "kinetic_energy": "O 95%", "motion": "turns BO₃ groups"}, {"frequency_cm-1": 208, "symmetry": "Au (∥ b)", "relative_intensity": 2, "raman_active": false, "kinetic_energy": "O 97%", "motion": "turns BO₃ groups"}, {"frequency_cm-1": 219, "symmetry": "Bu (⊥ b)", "relative_intensity": 4, "raman_active": false, "kinetic_energy": "Na 58%, O 40%"}, {"frequency_cm-1": 240, "symmetry": "Bu (⊥ b)", "relative_intensity": 24, "raman_active": false, "kinetic_energy": "Na 62%, O 33%"}, {"frequency_cm-1": 246, "symmetry": "Au (∥ b)", "relative_intensity": 17, "raman_active": false, "kinetic_energy": "Na 82%, O 16%"}, {"frequency_cm-1": 248, "symmetry": "Ag", "relative_intensity": null, "raman_active": true, "kinetic_energy": "O 85%", "motion": "shifts BO₃ groups"}, {"frequency_cm-1": 267, "symmetry": "Bu (⊥ b)", "relative_intensity": 0, "raman_active": false, "kinetic_energy": "Na 62%, O 37%"}, {"frequency_cm-1": 570, "symmetry": "Au (∥ b)", "relative_intensity": 5, "raman_active": false, "kinetic_energy": "O 91%", "motion": "bends BO₃ groups"}, {"frequency_cm-1": 574, "symmetry": "Bg", "relative_intensity": null, "raman_active": true, "kinetic_energy": "O 92%", "motion": "bends BO₃ groups"}, {"frequency_cm-1": 584, "symmetry": "Bu (⊥ b)", "relative_intensity": 6, "raman_active": false, "kinetic_energy": "O 91%", "motion": "bends BO₃ groups"}, {"frequency_cm-1": 586, "symmetry": "Ag", "relative_intensity": null, "raman_active": true, "kinetic_energy": "O 92%", "motion": "bends BO₃ groups"}, {"frequency_cm-1": 789, "symmetry": "Bu (⊥ b)", "relative_intensity": 8, "raman_active": false, "kinetic_energy": "B 85%", "motion": "bends BO₃ groups"}, {"frequency_cm-1": 794, "symmetry": "Ag", "relative_intensity": null, "raman_active": true, "kinetic_energy": "B 83%, O 17%", "motion": "bends BO₃ groups"}, {"frequency_cm-1": 910, "symmetry": "Bu (⊥ b)", "relative_intensity": 0, "raman_active": false, "kinetic_energy": "O 100%", "motion": "stretches B–O symmetrically"}, {"frequency_cm-1": 911, "symmetry": "Ag", "relative_intensity": null, "raman_active": true, "kinetic_energy": "O 100%", "motion": "stretches B–O symmetrically"}, {"frequency_cm-1": 1220, "symmetry": "Bg", "relative_intensity": null, "raman_active": true, "kinetic_energy": "B 74%, O 26%", "motion": "stretches B–O antisymmetrically"}, {"frequency_cm-1": 1224, "symmetry": "Ag", "relative_intensity": null, "raman_active": true, "kinetic_energy": "B 75%, O 25%", "motion": "stretches B–O antisymmetrically"}, {"frequency_cm-1": 1229, "symmetry": "Au (∥ b)", "relative_intensity": 92, "raman_active": false, "kinetic_energy": "B 74%, O 26%", "motion": "stretches B–O antisymmetrically"}, {"frequency_cm-1": 1229, "symmetry": "Bu (⊥ b)", "relative_intensity": 100, "raman_active": false, "kinetic_energy": "B 74%, O 26%", "motion": "stretches B–O antisymmetrically"}]}, "ground_state": {"method": "r²SCAN", "program": "dft", "energy_above_hull_meV_per_atom": 0, "magnetic_order": "none"}, "notes_on_the_results": {"notes": ["The second strongest line, at 1229 cm⁻¹, is 92% as strong as the strongest, so a small error could make them change places.", "The Born charges, as means over directions and each element's atoms, are 1.14 for Na, 2.62 for Ba, 1.63 for B and −1.80 for O. A line's dipole needn't follow from the mean Born charges, since their principal values run from 0.27 to 2.38 for B and from −2.22 to −1.27 for O."]}, "run_times": {"this_property": ["r²SCAN DFPT Γ-point phonons, permittivity and Born charges with their ground state (12 atoms, 48 k-points, further k-points of its own for the field's response): 16 s on 16 vCPUs (AMD EPYC)."]}}